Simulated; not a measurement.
{"formula": "Tl2TeI6", "space_group": "P2_1/c", "property": "relaxed structure and ground state", "method": {"name": "vdW-DF3-opt2", "program": "VASP 6.6.1", "in_general": "The crystal is relaxed with density functional theory in VASP, a plane-wave PAW code, using vdW-DF3-opt2, a nonlocal van der Waals functional, with spin. DFT starts from a learned potential's guess (PET-MAD or PET-OMat) where that lies near the starting structure, and from the starting structure too where the guess goes far. A few collinear magnetic orders are tried wherever a moment survives, and the relaxation keeps the starting symmetry unless such an order lowers it. All this is at 0 K, for perfectly ordered crystals, without zero-point energy, spin–orbit coupling or a Hubbard U. VASP gives the energies, forces and stresses, and our own optimiser moves the atoms and the cell, with the stress corrected for the finite cutoff.", "caveats": ["Spin–orbit coupling, which is left out, may narrow this gap. In our tests on 202 insulators with thallium, pooled over methods from PBE and r²SCAN to hybrids and G₀W₀, it took 0.15 eV off the gap in the median, and up to 1.0."]}, "values": {"volume_Å3_per_atom": 39.67, "density_g_per_cm3": 6.04, "formation_energy_eV_per_atom": -0.372, "band_gap_eV": 1.37, "least_direct_gap_eV": 1.49, "magnetic_order": "none"}, "structure": {"cell": {"a": 7.675, "b": 8.242, "c": 13.559, "beta": 123.64}, "sites": [["Tl", "4e", 0.2907, 0.0938, 0.7546], ["Te", "2a", 0, 0, 0], ["I", "4e", 0.1644, 0.0023, 0.2564], ["I", "4e", 0.2289, 0.6906, 0.0376], ["I", "4e", 0.3621, 0.1969, 0.0439]], "relaxed_in": "vdW-DF3-opt2", "starting_structure": "a measured one from the Crystallography Open Database", "before_relaxation": {"space_group": "P2_1/c", "cell": {"a": 7.765, "b": 8.174, "c": 13.756, "beta": 124.2}, "sites": [["Tl", "4e", 0.2902, 0.0815, 0.7551], ["Te", "2a", 0, 0, 0], ["I", "4e", 0.1817, 0.0024, 0.2526], ["I", "4e", 0.2366, 0.7084, 0.025], ["I", "4e", 0.3555, 0.1926, 0.0439]]}}, "measured": ["Measured at an unlisted temperature: a = 7.765 Å, b = 8.174 Å, c = 13.756 Å and β = 124.20° (Journal of Alloys and Compounds 367, 115, 2004; COD 1533514). The relaxed volume is 1.1% smaller. In the measured cell, the relaxed fractional coordinates put every atom within 0.26 Å of its measured place."], "notes_on_the_results": {"notes": ["Relaxed Tl₂TeI₆: space group P2_1/c, 18 atoms in the primitive cell, 39.67 Å³ per atom, 6.04 g/cm³", "Neighbours: Tl has 8 I at 3.47 to 3.84 Å [1 more I at 4.34 Å]. Te has 6 I (2 at 2.97 and 4 at 2.98 Å) [TeI₆ octahedron]. I1 has 1 Te at 2.97 Å and 2 Tl at 3.47 and 3.50 Å. I2 has 1 Te at 2.98 Å and 3 Tl (1 at 3.58, 1 at 3.63 and 1 at 3.84 Å). I3 has 1 Te at 2.98 Å and 3 Tl (1 at 3.50, 1 at 3.63 and 1 at 3.74 Å).", "DFT ends in this structure both from the starting structure and from a learned potential's guess.", "Formation energy: −0.372 eV per atom, from hcp Tl (space group P6_3/mmc), trigonal Te (space group P3_121) and solid I₂ (space group Cmce).", "Magnetism: no moments survive from a start with parallel spins.", "Band gap (vdW-DF3-opt2): 1.37 eV, indirect, from a point near k = (0.01, 0.17, −0.24) to the zone-boundary point k = (0.5, 0, 0). The least direct gap is 1.49 eV, at the zone-boundary point k = (0.5, 0, 0). Spin–orbit coupling, which is left out, may narrow this gap. In our tests on 202 insulators with thallium, pooled over methods from PBE and r²SCAN to hybrids and G₀W₀, it took 0.15 eV off the gap in the median, and up to 1.0. Here k is in the reciprocal axes of the conventional cell."]}, "run_times": {"this_calculation": ["VASP, vdW-DF3-opt2 single point, 2 runs (18 atoms, 8 k-points, spin-polarised, light settings): 1.8 to 1.9 min each on 32 vCPUs (AMD EPYC).", "The learned potential PET-OMat, finite-difference Hessian to precondition DFT's relaxation, 4 runs (18 atoms): 8 to 9 s each on 4 vCPUs (AMD EPYC), summing to 35 s.", "VASP, vdW-DF3-opt2 relaxation, 4 runs (18 atoms): from 4.6 min (36 k-points, 3 steps) to 8.9 min (8 k-points, 6 steps) on 32 vCPUs (AMD EPYC), summing to 26 min.", "VASP, vdW-DF3-opt2 single point with band energies (18 atoms, 18 k-points, bands at 142 k-points): 5.8 min on 32 vCPUs (AMD EPYC).", "Together these used 19 vCPU-hours."]}}